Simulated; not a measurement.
{"formula": "PdPtZnIn", "space_group": "F-43m", "property": "plasma frequency and Fermi velocity", "method": {"name": "r²SCAN", "program": "The DFT code and BoltzTraP2 26.3.1", "known_error": "In our tests on 28 metals, its plasma frequencies missed the measured ones by 13% in the median and were mostly too high, most of all in the magnets Fe and FeSn, at 1.7 and 2.6 times the measured."}, "notes": ["BoltzTraP2 interpolated the bands from 120 irreducible k-points. The sums over the Fermi surface are at 300 K, without spin–orbit coupling. The plasma frequency is Drude's, unscreened. All electrons are taken to have one mean free path λ, which isn't calculated. Correlations that make electrons heavier are left out."], "structure": {"cell": {"a": 6.333}, "sites": [["Pd", "4a", 0, 0, 0], ["Pt", "4b", 0.5, 0.5, 0.5], ["Zn", "4c", 0.25, 0.25, 0.25], ["In", "4d", 0.75, 0.75, 0.75]], "relaxed_in": "r²SCAN", "starting_structure": "a calculated one from the Alexandria database"}, "values": {"plasma_frequency_eV": 7.94, "rms_fermi_velocity_1e5_m_per_s": 10.5, "resistivity_times_mean_free_path_1e-16_ohm_m2": 8.36}, "ground_state": {"method": "r²SCAN", "program": "dft", "energy_above_hull_meV_per_atom": 62, "magnetic_order": "none"}, "notes_on_the_results": {"notes": ["On their own k-mesh, these sums have 0.34 states per eV and atom at the Fermi level."]}, "run_times": {"this_property": ["r²SCAN single point with band energies, 3 runs (4 atoms, 9×9×9 k-mesh): from 4 s (bands at 56 k-points) to 42 s (bands at 320 k-points) on 4 vCPUs, summing to 57 s.", "BoltzTraP2, band interpolation and Boltzmann transport, 2 runs (4 atoms, 3 bands): 7 s (56 irreducible k-points) and 7 s (120 irreducible k-points) on 4 vCPUs (AMD EPYC).", "Together these used 4.7 vCPU-minutes."]}}